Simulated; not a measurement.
{"formula": "RhIn6Sb2", "space_group": "P-62m", "property": "optical response and colour of a metal", "method": {"name": "r²SCAN+rVV10", "program": "dft", "known_error": "In our tests on 21 metals, its reflectance near 633 nm missed the measured one by 4 percentage points in the median, but by 19 to 28 in copper, TiN and AuAl₂, and in an earlier test by 38 in VN."}, "notes": ["The spectrum is that of independent particles, without local fields or spin–orbit coupling. The free electrons' damping isn't calculated, but taken as 0.1 eV. The transitions between bands are smeared by 0.1 eV, and their lifetimes, which would smooth peaks and dips, are left out.", "A reflectance is a flat surface's at normal incidence, and the colour is that of its mirror reflection in daylight. They and ε are means over polarisations. The film is free-standing and has that mean ε, and the sunlight is AM1.5G. The sphere is far smaller than the wavelength, and a value for a range is a mean over photon energy. The dip is the lowest clear local minimum from 390 to 750 nm, and its place is only rough.", "The lowest plasmon is taken as the first energy at which ε₁ rises through zero with an ε₂ under 2, or under 5 if that zero is sharp. The strongest peak of energy loss can lie far higher. Over 8 eV ε₁ often grazes zero, so the plasmon can be many eV wide, and another zero could have counted. Its energy hasn't been tested against measurement."], "structure": {"cell": {"a": 7.744, "c": 4.225}, "sites": [["Rh", "1a", 0, 0, 0], ["In", "3f", 0.3658, 0, 0], ["In", "3g", 0.7631, 0, 0.5], ["Sb", "2d", "1/3", "2/3", 0.5]], "relaxed_in": "r²SCAN+rVV10", "starting_structure": "a calculated one from the Alexandria database"}, "values": {"unscreened_plasma_energy_of_free_electrons_eV": 4.71, "least_unscreened_plasma_energy_over_polarisations_eV": 4.58, "polarisation_of_plasmon_and_onset": "none, as they are those of the mean ε", "lowest_plasmon_eV": 12.51, "interband_onset_eV": null, "reflectance_percent": {"450 nm": 65, "550 nm": 69, "633 nm": 70, "650 nm": 70}, "permittivity_at_633_nm": {"ε1": -16, "ε2": 30}, "dip_in_reflectance": {"wavelength_nm": 420, "reflectance_percent": 63}, "interband_ε2": {"0.5 eV": 102, "0.75 eV": 71, "1 eV": 63, "1.25 eV": 51, "1.5 eV": 43, "2 eV": 28, "3 eV": 17, "5 eV": 4.7}, "plasmonic_quality_−ε1/ε2_at_633_nm": 0.53, "colour_CIELAB": {"L*": 86, "a*": -1, "b*": 3, "C*": 3}, "sunlight_absorbed_by_an_opaque_piece_percent": 29, "daylight_through_a_10_nm_film_percent": 15, "width_of_hyperbolic_range_eV": 0.0, "absorption_of_a_small_sphere_in_water_um2_per_um3": {"400 to 700 nm": 11, "700 to 1350 nm": 2.9}, "mean_interband_ε2_from_800_to_2500_nm": 64}, "ground_state": {"method": "r²SCAN+rVV10", "program": "dft", "energy_above_hull_meV_per_atom": 121, "magnetic_order": "none"}, "notes_on_the_results": {"notes": ["The free electrons' plasma energy is 4.71 eV (4.6 across c and 5.0 along c). With the transitions between bands, the lowest plasmon lies at 12.51 eV, where the mean ε₁ rises through zero and ε₂, with the free electrons' part, is 0.36.", "The mean ε₂ of the transitions between bands is already over 1 at 0.3 eV, the lowest energy that is looked at, so no onset is given. A clear window, in which it stays under 1 just above the plasmon, is looked for only where the plasmon lies under 5 eV.", "At 633 nm, by axis, ε is −19 + 35i across c and −8.4 + 18i along c. Depending on the polarisation, it reflects 73% across c and 63% along c, a contrast of 10 points.", "The absorption of a small sphere of it in water has no strong, clear peak between 0.5 and 5 eV, but rises to 82 μm² per μm³ by 5 eV. The sphere's plasmon needs ε₁ near −3.5 and a small ε₂."]}, "run_times": {"this_property": ["r²SCAN+rVV10 single point with independent-particle optics (9 atoms, 360 k-points, 131 bands, k·p interpolation between the k-points): 2.8 min on 4 vCPUs (Intel Xeon)."]}}